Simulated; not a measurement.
{"formula": "CoIrSn4", "space_group": "P4/mmm", "property": "Mössbauer parameters", "of": {"nucleus": "119Sn"}, "method": {"name": "r²SCAN", "program": "dft", "known_error": "In our tests its isomer shifts missed 27 measured ones by 0.12 mm/s on average, and its splittings were typically a quarter off, and too large for tin(II)."}, "notes": ["The parameters are for atoms at rest. Velocities are for the γ ray of 23.87 keV. The splitting has the sign of eQVzz, for the excited level's tabulated quadrupole moment Q of −132 mb (Stone, IAEA, INDC(NDS)-0833, 2021).", "The isomer shift is against CaSnO₃ or SnO₂, from the density at the nucleus by a straight line that is fitted to the measured shifts of 27 sites. How well it ranks similar crystals hasn't been tested.", "Spin–orbit coupling is left out, which can move the gradients at and beside Ir and Sn. In our tests it moved some heavy elements' by next to nothing, and Bi's in Bi₂Se₃ by over half.", "The remaining notes are on the crystal's structure and ground state.", "r²SCAN puts the magnetic metals Cr, Fe and Co too low in energy beside many of their compounds, so one that has been made can seem unstable, most of all where that element is among its competing phases. r²SCAN puts grey tin, the reference for Sn, about 0.1 eV per atom too far below white tin, the metal (against the real difference in Mehl et al., arXiv:2010.07168). So a metal's formation energy can be about 0.1 eV too high for each Sn atom, as our fit to measured intermetallics also finds, with a wide scatter. That changes its energy above the hull only where elemental Sn is a competing phase."], "values": {"sites": {"Sn": {"isomer_shift_mm_per_s": 1.74, "quadrupole_splitting_mm_per_s": -0.23, "Vzz_1e21_V_per_m2": 2.64, "asymmetry": 0.63, "Vzz_axis": "at right angles to c"}}}, "structure": {"cell": {"a": 4.413, "c": 6.301}, "sites": [["Co", "1a", 0, 0, 0], ["Ir", "1d", 0.5, 0.5, 0.5], ["Sn", "4i", 0, 0.5, 0.24]], "relaxed_in": "r²SCAN", "starting_structure": "a calculated one from the Open Quantum Materials Database"}, "ground_state": {"method": "r²SCAN", "program": "dft", "energy_above_hull_meV_per_atom": 41, "magnetic_order": "none"}, "notes_on_the_results": {"notes": ["By Löwdin's projections, Sn's valence shell holds 1.39 s and 2.60 p electrons, of which the p orbital along the axis of Vzz holds 0.84 electrons, and the two across it 0.88 each on average. These counts move charge from anions to cations, so they compare only between sites with like neighbours, and to about 0.03 electron. In our tests an imbalance of under 0.2 electron followed the gradient poorly. In a few test crystals an s electron was worth about +3.6 mm/s of shift, and a p electron −0.4."]}, "run_times": {"this_property": ["r²SCAN single point with electric field gradients (6 atoms, 3,042 k-points): 7 s on 16 vCPUs (AMD EPYC).", "r²SCAN single point with electric field gradients (6 atoms, 1,400 k-points): 21 s on 4 vCPUs (AMD EPYC).", "r²SCAN single point (6 atoms, 720 k-points): 12 s on 4 vCPUs (Intel Xeon).", "Together these used 4.1 vCPU-minutes."]}}